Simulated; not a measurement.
{"formula": "C30H22N4O8", "space_group": "P-1", "property": "electric field gradients and quadrupole couplings", "method": {"name": "r²SCAN+rVV10", "program": "dft", "known_error": "In our tests on 74 crystals, 83 quadrupole couplings of various elements lay typically 10% from the measured ones, and within 25% four times in five, though small ones can be far off."}, "notes": ["The gradients are for atoms at rest. Vzz is the tensor's principal value of largest size. A coupling is the size of eQVzz/h, for the isotope's tabulated quadrupole moment Q (Stone, IAEA, INDC(NDS)-0833, 2021). A site's number counts its element's sites in the structure's order.", "Our tests had no ²H, and no ¹⁴N in a molecule. Where water or a CH₃, NH₃ or NH₄ group turns, a measured coupling is an average, and can be far smaller.", "The remaining notes are on the crystal's structure and ground state.", "In a crystal of molecules, the gap in r²SCAN+rVV10 was typically 35 to 45% narrower than by G₀W₀ in our tests."], "caution": "Some of these results are doubtful; see the notes after them.", "structure": {"cell": {"a": 7.255, "b": 9.315, "c": 9.998, "alpha": 66.59, "beta": 73.66, "gamma": 78.54}, "sites": [["C", "2i", 0.0875, 0.0787, 0.351], ["C", "2i", 0.11, 0.9404, 0.6087], ["C", "2i", 0.1343, 0.7828, 0.2138], ["C", "2i", 0.1537, 0.6933, 0.3577], ["C", "2i", 0.1744, 0.1763, 0.193], ["C", "2i", 0.1965, 0.0187, 0.4595], ["C", "2i", 0.2023, 0.5029, 0.6604], ["C", "2i", 0.226, 0.4097, 0.803], ["C", "2i", 0.2261, 0.8831, 0.7273], ["C", "2i", 0.2539, 0.5428, 0.3902], ["C", "2i", 0.277, 0.4459, 0.5439], ["C", "2i", 0.3043, 0.5823, 0.1308], ["C", "2i", 0.3291, 0.4875, 0.2723], ["C", "2i", 0.3736, 0.2942, 0.5792], ["C", "2i", 0.3902, 0.2085, 0.7256], ["H", "2i", 0.0573, 0.8994, 0.1826], ["H", "2i", 0.0895, 0.7433, 0.4431], ["H", "2i", 0.1238, 0.6177, 0.6454], ["H", "2i", 0.1673, 0.4504, 0.8955], ["H", "2i", 0.1918, 0.7992, 0.9904], ["H", "2i", 0.3236, 0.1685, 0.0029], ["H", "2i", 0.3485, 0.0363, 0.4286], ["H", "2i", 0.3542, 0.545, 0.0361], ["H", "2i", 0.4073, 0.3723, 0.2877], ["H", "2i", 0.4392, 0.242, 0.4951], ["H", "2i", 0.4637, 0.0905, 0.7565], ["O", "2i", 0.1259, 0.3174, 0.1439], ["O", "2i", 0.1331, 0.8964, 0.8511], ["O", "2i", 0.303, 0.0993, 0.1175], ["O", "2i", 0.3979, 0.831, 0.6976], ["N", "2i", 0.2111, 0.7262, 0.104], ["N", "2i", 0.3187, 0.2649, 0.8358]], "relaxed_in": "r²SCAN+rVV10", "starting_structure": "a measured one from the Crystallography Open Database"}, "values": {"sites": {"C1": {"Vzz_1e21_V_per_m2": 2.53, "asymmetry": 0.36}, "C2": {"Vzz_1e21_V_per_m2": 2.7, "asymmetry": 0.21}, "C3": {"Vzz_1e21_V_per_m2": -3.61, "asymmetry": 0.89}, "C4": {"Vzz_1e21_V_per_m2": 2.91, "asymmetry": 0.1}, "C5": {"Vzz_1e21_V_per_m2": 3.73, "asymmetry": 0.65}, "C6": {"Vzz_1e21_V_per_m2": 3.19, "asymmetry": 0.22}, "C7": {"Vzz_1e21_V_per_m2": 3.08, "asymmetry": 0.11}, "C8": {"Vzz_1e21_V_per_m2": 3.46, "asymmetry": 0.75}, "C9": {"Vzz_1e21_V_per_m2": 3.52, "asymmetry": 0.24}, "C10": {"Vzz_1e21_V_per_m2": 3.62, "asymmetry": 0.26}, "C11": {"Vzz_1e21_V_per_m2": 3.21, "asymmetry": 0.46}, "C12": {"Vzz_1e21_V_per_m2": -3.03, "asymmetry": 0.97}, "C13": {"Vzz_1e21_V_per_m2": 3.25, "asymmetry": 0.31}, "C14": {"Vzz_1e21_V_per_m2": 3.16, "asymmetry": 0.2}, "C15": {"Vzz_1e21_V_per_m2": 3.37, "asymmetry": 0.73}, "H1": {"Vzz_1e21_V_per_m2": 2.51, "asymmetry": 0.1, "isotope": "2H", "quadrupole_coupling_size_MHz": 0.174, "highest_NQR_line_MHz": 0.135}, "H2": {"Vzz_1e21_V_per_m2": 2.88, "asymmetry": 0.07, "isotope": "2H", "quadrupole_coupling_size_MHz": 0.199, "highest_NQR_line_MHz": 0.153}, "H3": {"Vzz_1e21_V_per_m2": 2.88, "asymmetry": 0.07, "isotope": "2H", "quadrupole_coupling_size_MHz": 0.199, "highest_NQR_line_MHz": 0.153}, "H4": {"Vzz_1e21_V_per_m2": 2.73, "asymmetry": 0.04, "isotope": "2H", "quadrupole_coupling_size_MHz": 0.189, "highest_NQR_line_MHz": 0.143}, "H5": {"Vzz_1e21_V_per_m2": 1.07, "asymmetry": 0.34, "isotope": "2H", "quadrupole_coupling_size_MHz": 0.074, "highest_NQR_line_MHz": 0.062}, "H6": {"Vzz_1e21_V_per_m2": 1.43, "asymmetry": 0.26, "isotope": "2H", "quadrupole_coupling_size_MHz": 0.099, "highest_NQR_line_MHz": 0.081}, "H7": {"Vzz_1e21_V_per_m2": 2.69, "asymmetry": 0.05, "isotope": "2H", "quadrupole_coupling_size_MHz": 0.186, "highest_NQR_line_MHz": 0.142}, "H8": {"Vzz_1e21_V_per_m2": 2.86, "asymmetry": 0.08, "isotope": "2H", "quadrupole_coupling_size_MHz": 0.198, "highest_NQR_line_MHz": 0.152}, "H9": {"Vzz_1e21_V_per_m2": 2.64, "asymmetry": 0.08, "isotope": "2H", "quadrupole_coupling_size_MHz": 0.183, "highest_NQR_line_MHz": 0.141}, "H10": {"Vzz_1e21_V_per_m2": 2.64, "asymmetry": 0.08, "isotope": "2H", "quadrupole_coupling_size_MHz": 0.183, "highest_NQR_line_MHz": 0.141}, "H11": {"Vzz_1e21_V_per_m2": 2.71, "asymmetry": 0.08, "isotope": "2H", "quadrupole_coupling_size_MHz": 0.187, "highest_NQR_line_MHz": 0.144}, "O1": {"Vzz_1e21_V_per_m2": -14.1, "asymmetry": 0.14, "isotope": "17O", "quadrupole_coupling_size_MHz": 8.74, "highest_NQR_line_MHz": 2.61}, "O2": {"Vzz_1e21_V_per_m2": -11.2, "asymmetry": 0.84, "isotope": "17O", "quadrupole_coupling_size_MHz": 6.92, "highest_NQR_line_MHz": 1.88}, "O3": {"Vzz_1e21_V_per_m2": 11.9, "asymmetry": 0.37, "isotope": "17O", "quadrupole_coupling_size_MHz": 7.39, "highest_NQR_line_MHz": 2.16}, "O4": {"Vzz_1e21_V_per_m2": -13.9, "asymmetry": 0.3, "isotope": "17O", "quadrupole_coupling_size_MHz": 8.61, "highest_NQR_line_MHz": 2.54}, "N1": {"Vzz_1e21_V_per_m2": -3.33, "asymmetry": 0.34, "Vzz_axis": "towards a neighbouring H", "isotope": "14N", "quadrupole_coupling_size_MHz": 1.65, "highest_NQR_line_MHz": 1.38}, "N2": {"Vzz_1e21_V_per_m2": -7.89, "asymmetry": 0.28, "Vzz_axis": "at 59° to its shortest bond (to C)", "isotope": "14N", "quadrupole_coupling_size_MHz": 3.9, "highest_NQR_line_MHz": 3.2}}}, "ground_state": {"method": "r²SCAN+rVV10", "program": "dft", "energy_above_hull_meV_per_atom": 215, "magnetic_order": "none"}, "notes_on_the_results": {"notes": ["By Löwdin's projections, N1's p orbital along the axis of Vzz holds 1.39 electrons, and the two across it 1.25 each on average; N2's p orbital along the axis of Vzz holds 1.53 electrons, and the two across it 1.18 each on average. These counts move charge from anions to cations, so they compare only between sites with like neighbours, and to about 0.03 electron. In our tests such counts followed large changes of a gradient, but not always those of about 10%.", "Where the asymmetry is near 1, Vzz's sign and axis say little."]}, "run_times": {"this_property": ["r²SCAN+rVV10 single point with electric field gradients (64 atoms, 72 k-points): 31 s on 16 vCPUs (Intel Xeon).", "r²SCAN+rVV10 single point (64 atoms, 72 k-points): 55 s on 16 vCPUs (Intel Xeon).", "Together these used 23 vCPU-minutes."]}}